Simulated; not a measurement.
{"formula": "TiW8", "space_group": "I4/mmm", "property": "relaxed structure and formation energy", "method": {"name": "r²SCAN", "program": "our DFT code", "known_error": "On alloys and other crystals with few anions or none in our tests, it missed measured formation enthalpies by 0.05 eV per atom and volumes by 1.5% on average. Its competing phases and elements may have used any of our builds. Put on one zero, their energies agreed within 0.13 meV per atom in nine of ten, but about one magnetic run in fifty ended in another state."}, "notes": ["A learned potential took the relaxation's first steps, and DFT finished it. No distortion of lower symmetry was looked for, except any that an order of spins or orbitals brings, so the crystal may be unstable against one.", "The values with spin–orbit coupling rest on a further run, with no atom moved. All the others leave it out. In our tests on six compounds, our DFT code and VASP differed by 0.01 eV per atom on average in the coupling's effect on the formation energy.", "The hull is built from a list of measured and predicted phases of these elements, in the same method. Most of those were relaxed by a learned potential and then loosely by DFT, which in a few left the potential's cell as it was.", "In our tests the cohesive energies of 22 transition metals missed by 0.4 eV per atom on average, and a compound carries its elements' errors in proportion.", "The states at the Fermi level are averaged over about 0.1 eV.", "A label such as W1 counts that element's sites, in the structure's order.", "The formation energy is relative to ω-Ti (lower in r²SCAN than its usual form) and bcc W.", "Our list of phases has no other structure of this formula, so none was compared."], "structure": {"cell": {"a": 9.501, "c": 3.162}, "sites": [["Ti", "2a", 0, 0, 0], ["W", "8h", 0.3318, 0.3318, 0], ["W", "8i", 0.3324, 0, 0]], "relaxed_in": "r²SCAN", "before_relaxation": {"source": "a calculated one from the Open Quantum Materials Database", "space_group": "I4/mmm", "cell": {"a": 9.546, "c": 3.174}, "sites": [["Ti", "2a", 0, 0, 0], ["W", "8h", 0.3323, 0.3323, 0], ["W", "8i", 0.3324, 0, 0]]}}, "values": {"formation_energy_eV_per_atom": -0.06, "energy_above_hull_meV_per_atom": 0, "cohesive_energy_eV_per_atom": 7.66, "band_gap_eV": 0.0, "states_at_fermi_level_per_eV_per_atom": 0.31, "unenhanced_sommerfeld_coefficient_mJ_per_K2_per_mol_of_atoms": 0.72, "density_g_per_cm3": 17.67, "volume_Å3_per_atom": 15.86, "magnetic_order": "none", "formation_energy_with_spin_orbit_eV_per_atom": -0.05, "band_gap_with_spin_orbit_eV": 0.0, "states_at_fermi_level_with_spin_orbit_per_eV_per_atom": 0.3, "dimensions_of_bonding": 3, "is_polar": false, "nearest_neighbours_Å": {"W–W": 2.71, "Ti–W": 2.76}, "neighbours": {"Ti": "12 W (8 at 2.76 and 4 at 3.16 Å) and 2 Ti at 3.16 Å", "W1": "12 W (6 at 2.71 to 2.74 and 6 at 3.15 to 3.20 Å) and 2 Ti at 2.76 Å", "W2": "13 W (8 at 2.74 to 2.75 and 5 at 3.15 to 3.18 Å) and 1 Ti at 3.16 Å"}, "lowest_mixture_of_other_formulas": [{"formula": "TiW7", "space_group": "P4/mmm", "share_of_atoms": 0.778, "formation_energy_eV_per_atom": -0.065, "structure_is_from": "OQMD"}, {"formula": "TiW15", "space_group": "Pm-3m", "share_of_atoms": 0.222, "formation_energy_eV_per_atom": -0.043, "structure_is_from": "our own calculations"}], "energy_above_that_mixture_meV_per_atom": 0}, "notes_on_the_results": {"notes": ["The relaxed crystal is itself among the listed phases, one from OQMD.", "No lower state came from starting with parallel spins."]}, "run_times": {"relaxation_and_ground_state": ["The learned potential PET-MAD, first guess at the structure, which DFT may not use (9 atoms): 19 s on 4 vCPUs (AMD EPYC).", "Our DFT code, r²SCAN single point, 5 runs (9 atoms): from 5 s (375 k-points, light settings) to 21 s (375 k-points, spin-polarised, light settings) on 4 vCPUs (Intel Xeon), summing to 81 s.", "Our DFT code, r²SCAN relaxation, 2 runs (9 atoms, 5 steps): 18 s (375 k-points) and 25 s (648 k-points) on 4 vCPUs (Intel Xeon 6975P-C).", "Our DFT code, r²SCAN single point with band energies (9 atoms, 375 k-points, bands at 159 k-points): 14 s on 4 vCPUs (Intel Xeon 6975P-C).", "Our DFT code, r²SCAN single point with density of states (9 atoms, 135 k-points, 1,080-point k-mesh for the density of states): 15 s on 4 vCPUs (Intel Xeon 6975P-C).", "Our DFT code, r²SCAN+SOC single point with density of states (9 atoms, 135 k-points, 1,080-point k-mesh for the density of states): 50 s on 4 vCPUs (Intel Xeon 6975P-C).", "Together these used 15 vCPU-minutes."]}}